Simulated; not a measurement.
{"formula": "Nb2GaC", "space_group": "P6_3/mmc", "property": "core-level shift in X-ray photoemission", "of": {"line": "Nb 3d", "reference": "niobium, in space group 229"}, "method": {"name": "r²SCAN without spin–orbit coupling, with a core electron lifted to the Fermi level on one atom in a supercell of 72 atoms, and the valence electrons relaxed (ΔSCF). Our own script subtracts the reference crystal's result", "program": "VASP 6.6.1", "known_error": "In our tests on 43 lines of metals it missed the measured shifts by 0.3 eV on average, and Pd's and Pt's in intermetallics were about 0.6 too high."}, "notes": ["A positive shift is a higher binding energy than the reference's. The initial-state part is from the level's depth in the ground state, and the screening part is positive where the hole is screened less well than in the reference. Satellites, vibrations and surfaces are left out.", "The level's depth is from the crystal's own cell, and the screening part from two runs of the supercell with the same settings, with the hole and without. There the hole's atom is a species of its own, and the others may have softer PAW files.", "The reference was calculated at its measured structure."], "values": {"binding_energy_from_the_fermi_level_eV": 203.43, "binding_energy_shift_eV": 1.13, "initial_state_part_eV": 1.11, "screening_part_eV": 0.03, "counted_from": "the Fermi level", "reference_counted_from": "the Fermi level"}, "structure": {"cell": {"a": 3.139, "c": 13.551}, "sites": [["Nb", "4f", "1/3", "2/3", 0.59], ["Ga", "2c", "1/3", "2/3", 0.25], ["C", "2a", 0, 0, 0]], "relaxed_in": "r²SCAN", "starting_structure": "a calculated one from the Materials Project"}, "ground_state": {"method": "r²SCAN", "program": "our DFT code", "energy_above_hull_meV_per_atom": 0, "magnetic_order": "none"}, "run_times": {"this_property": ["VASP, r²SCAN ground state with its core levels, 2 runs: 19 s (1 atom, 23×23×23 k-mesh) and 2.2 min (8 atoms, 1,024 k-points) on 16 vCPUs (AMD EPYC).", "VASP, r²SCAN ΔSCF core-level binding energy from a ground state and a core-hole run, 2 runs: 7.2 min (27 atoms, 4×4×4 k-mesh) and 16 min (72 atoms, 48 k-points) on 16 vCPUs (AMD EPYC).", "Together these used 6.8 vCPU-hours.", "Its runs, timed or not, include those on its reference."]}}